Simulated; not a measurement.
{"material": "Sc₃Si₅ on BeTe(001)", "family": "semiconductors under one contact", "design": {"semiconductor": "BeTe", "face": "(001)", "contact": "Sc3Si5"}, "name": "Sc₃Si₅ on BeTe(001)", "semiconductor": "BeTe", "semiconductor_face": "(001)", "contact": "Sc3Si5", "contact_structure": "AlB₂ type with ordered vacancies", "contact_space_group": "P-62m", "spin": "none, so any magnetic order is left out", "terminating_element": null, "segregated_element": null, "method": "Periodic cells of alternating semiconductor and contact, each with two interfaces and its own orientation of the contact, which takes the strain. The learned potential PET-MAD chose each cell's endings and arrangement. Our DFT code then relaxed all but the semiconductor's middle in r²SCAN (PAW, 480 eV). A barrier joins r²SCAN's Fermi level to the bulk's HSE06 band edges through the electrostatic potential in that middle, with spin–orbit coupling in the valence edge. It and the interface energy are means of the cell's two interfaces. The interface energy is against the bulk semiconductor and the strained contact, whose strain energy is the learned potential's, at the chemical potentials given, which are in the middle of any range that is left free, and against the pure element for any added atoms. That with no reservoir has each cell at the potentials that favour it least, of those that the two crystals allow. A relaxation has settled once its forces are under 0.12 eV/Å and the next step promises under 0.03 eV, or once they are under 0.35 eV/Å and two steps have gained under 0.03 eV.", "check_against_measurements": {"summary": "The calculated electron barriers were compared with 84 published values, for cleanly laid metals and a few silicides on 16 semiconductors, and their difference between two semiconductors under one contact was 0.42 eV off (root mean square), or 0.38 eV without two partly finished cases. Diamond, SiC, GaN and ZnO were then set aside, as their barriers had been 0.6 to 1.2 eV off in separate checks of changing the contact, and on the other eleven it was 0.30 eV off, against 0.58 eV for predicting none, with barriers that were 0.16 eV too low on average, and nearly 0.4 eV on ZnS, ZnTe and CdTe. The difference between two contacts on one III–V crystal was worse than predicting none, and so was that between two nitrides or other such compounds on Si or Ge. On Ge, counting a later comparison, six of the seven contacts that were calculated under 0.35 eV measure 0.49 to 0.60. The ordered alloys, InAs, GaSb, AlSb, AlP, BP, BAs, BeTe, CdSe, the polar faces of CdS, compound contacts on any of these but Si and Ge, hole barriers, interface energies and the effect of changing the face are unchecked.", "properties": {"electron barrier": {"bar": "missed, with an error in a change of 0.42 eV, against a bar of 0.40 and 1.50 for predicting no change, once two partly finished cases are counted", "least_change_taken_as_resolved": "0.45 eV"}}, "failed": {"a barrier's change between two contacts on one III–V crystal": "an error in a change of 0.22 eV, against a bar of 0.40 and 0.17 for predicting no change", "a barrier's change between two nitrides or other such compounds on Si or Ge": "an error in a change of 0.36 eV, against a bar of 0.40 and 0.26 for predicting no change"}}, "notes": ["every interface is clean and at 0 K; the search lets the outer 3 to 4 Å of each crystal mix, which for a reactive metal can take up most or all of the contact, as that may be only 11 Å thick", "the search is short and can miss the lowest arrangement, and the barriers have no image lowering or band bending", "the k-mesh is shifted to leave out the zone's centre, so states at a band's very edge aren't sampled; a negative barrier means that the Fermi level lies in the band, and its size is rough", "VASP supplied the band edges' small steps from the k-mesh to the true extrema, and the spin–orbit shift"], "caution": "Some of these results are doubtful; see the notes after them.", "electron_barrier_eV": 2.03, "hole_barrier_eV": 0.38, "hse06_band_gap_eV": 2.41, "interface_energy_J_per_m2": 0.17, "interface_energy_with_no_reservoir_J_per_m2": 0.84, "values_are": "means over the cells", "cells_without_a_result": 0, "barrier_standard_error_eV": 0.57, "barrier_standard_error_is": "from the difference between a cell's two interfaces", "chemical_potentials_against_the_elements_eV": {"Be": -0.47, "Te": -0.47, "Sc": -0.86, "Si": -0.51}, "cells": [{"contact_face": "(10-10)", "contact_strains_percent": [3.0, -4.7], "area_angstrom2": 96.1, "formula": "Be47Sc29Si39Te54", "electron_barrier_eV": 2.03, "hole_barrier_eV": 0.38, "interface_energy_J_per_m2": 0.17, "rough_electron_barriers_at_the_semiconductors_upper_and_lower_faces_from_the_field_in_its_middle_eV": [1.45, 2.6], "k_mesh": [4, 2, 1], "largest_force_eV_per_angstrom": 0.066, "relaxation_settled": true, "thickest_mixed_layer_angstrom": 2.0, "contact_atoms": 68, "contact_atoms_over_3.6_angstrom_from_the_semiconductors": 50, "structure_from_the_learned_potential": {"lattice_angstrom": [[8.005, 0.0, 0.0], [0.0, 12.007, 0.0], [-3.951, -4.214, 37.836]], "species": ["Sc", "Sc", "Sc", "Sc", "Si", "Si", "Si", "Si", "Si", "Si", "Si", "Si", "Be", "Si", "Sc", "Sc", "Sc", "Te", "Te", "Sc", "Te", "Te", "Te", "Te", "Be", "Be", "Be", "Be", "Te", "Te", "Te", "Te", "Te", "Te", "Be", "Be", "Be", "Be", "Be", "Be", "Te", "Te", "Te", "Te", "Te", "Te", "Be", "Be", "Be", "Be", "Be", "Be", "Te", "Te", "Te", "Te", "Te", "Te", "Be", "Be", "Be", "Be", "Be", "Be", "Te", "Te", "Te", "Te", "Te", "Te", "Be", "Be", "Be", "Be", "Be", "Be", "Te", "Te", "Te", "Te", "Te", "Te", "Be", "Be", "Be", "Be", "Be", "Be", "Te", "Te", "Te", "Te", "Te", "Te", "Be", "Be", "Be", "Be", "Be", "Be", "Te", "Te", "Te", "Te", "Te", "Te", "Be", "Be", "Be", "Be", "Be", "Be", "Te", "Te", "Te", "Te", "Te", "Te", "Si", "Sc", "Sc", "Sc", "Sc", "Sc", "Si", "Si", "Si", "Si", "Si", "Si", "Si", "Si", "Si", "Sc", "Sc", "Sc", "Sc", "Sc", "Sc", "Sc", "Sc", "Si", "Si", "Si", "Si", "Si", "Si", "Si", "Si", "Sc", "Sc", "Sc", "Sc", "Si", "Si", "Si", "Si", "Si", "Si", "Si", "Si", "Si", "Si", "Si", "Si", "Sc", "Sc", "Sc", "Sc"], "cartesian_positions_angstrom": [[1.997, 10.164, -15.428], [5.963, 4.157, -15.311], [5.911, 10.096, -15.395], [1.924, 4.097, -15.311], [7.993, 6.035, -15.054], [3.974, 11.993, -15.099], [7.942, 11.915, -15.132], [3.947, 5.95, -14.995], [0.036, 8.332, -14.908], [3.87, 8.266, -14.873], [7.925, 2.233, -14.793], [3.992, 2.302, -14.74], [7.988, 10.236, -13.458], [7.993, 4.383, -13.289], [5.965, 7.321, -13.368], [1.94, 0.915, -13.358], [5.975, 0.766, -13.343], [2.066, 10.273, -12.402], [5.9, 10.082, -12.33], [5.948, 4.06, -11.505], [4.077, 6.2, -11.36], [4.027, 1.898, -11.301], [7.943, 6.314, -11.309], [7.917, 1.887, -11.274], [2.043, 6.145, -9.846], [1.986, 1.912, -9.723], [5.957, 6.213, -9.732], [5.963, 1.757, -9.677], [1.996, 4.044, -8.568], [2.014, 8.098, -8.54], [1.996, 11.927, -8.514], [6.002, 3.993, -8.49], [6.027, 8.129, -8.446], [6.0, 11.845, -8.43], [0.042, 7.998, -7.11], [3.989, 7.997, -7.123], [0.02, 0.004, -7.097], [3.975, 0.004, -7.098], [3.946, 4.011, -7.056], [0.051, 4.011, -7.051], [3.997, 2.01, -5.658], [4.0, 6.002, -5.658], [3.992, 10.0, -5.645], [0.005, 2.009, -5.656], [0.006, 6.002, -5.654], [0.014, 10.003, -5.641], [6.004, 10.006, -4.245], [6.004, 2.001, -4.245], [6.004, 6.004, -4.245], [2.001, 10.006, -4.245], [2.001, 2.001, -4.245], [2.001, 6.004, -4.245], [6.004, 12.007, -2.83], [6.004, 4.002, -2.83], [6.004, 8.005, -2.83], [2.001, 12.007, -2.83], [2.001, 4.002, -2.83], [2.001, 8.005, -2.83], [0.0, 8.005, -1.415], [0.0, 0.0, -1.415], [0.0, 4.002, -1.415], [4.002, 8.005, -1.415], [4.002, 0.0, -1.415], [4.002, 4.002, -1.415], [0.0, 10.006, 0.0], [0.0, 2.001, 0.0], [0.0, 6.004, 0.0], [4.002, 10.006, 0.0], [4.002, 2.001, 0.0], [4.002, 6.004, 0.0], [2.001, 6.004, 1.415], [2.001, 10.006, 1.415], [2.001, 2.001, 1.415], [6.004, 6.004, 1.415], [6.004, 10.006, 1.415], [6.004, 2.001, 1.415], [2.001, 8.005, 2.83], [2.001, 12.007, 2.83], [2.001, 4.002, 2.83], [6.004, 8.005, 2.83], [6.004, 12.007, 2.83], [6.004, 4.002, 2.83], [4.002, 4.002, 4.245], [4.002, 8.005, 4.245], [4.002, 0.0, 4.245], [8.005, 4.002, 4.245], [8.005, 8.005, 4.245], [8.005, 0.0, 4.245], [4.004, 6.006, 5.639], [3.999, 10.018, 5.677], [4.003, 1.987, 5.682], [-0.002, 6.001, 5.641], [-0.002, 10.015, 5.675], [8.001, 1.987, 5.68], [2.002, 6.008, 7.027], [6.001, 6.004, 7.036], [5.999, 10.022, 7.086], [1.997, 1.974, 7.092], [1.997, 10.018, 7.091], [6.001, 1.992, 7.104], [2.004, 4.01, 8.448], [6.013, 7.995, 8.451], [1.989, 7.992, 8.466], [6.008, 4.025, 8.473], [6.004, 11.997, 8.572], [1.971, 11.993, 8.583], [4.02, 7.876, 9.803], [3.998, 4.092, 9.828], [0.014, 4.122, 9.845], [7.982, 7.993, 9.882], [3.99, 11.984, 9.951], [7.982, 0.015, 10.058], [8.0, 2.169, 11.324], [3.985, 2.09, 11.347], [3.956, 9.82, 11.343], [3.882, 5.986, 11.331], [0.132, 6.044, 11.331], [7.976, 9.911, 11.434], [6.018, 5.763, 12.773], [4.544, 11.948, 13.093], [6.049, 8.658, 13.439], [1.974, 9.031, 13.503], [6.078, 2.871, 13.514], [1.924, 2.534, 13.517], [7.83, 0.217, 13.641], [0.068, 4.137, 14.876], [3.959, 4.037, 14.913], [4.061, 10.113, 14.985], [7.972, 10.087, 15.051], [3.984, 7.773, 15.073], [4.025, 1.682, 15.141], [0.039, 7.725, 15.113], [8.002, 1.837, 15.372], [5.995, 5.924, 15.482], [1.977, 11.923, 15.556], [2.036, 5.94, 15.527], [6.048, 11.974, 15.76], [6.031, 8.906, 17.025], [6.003, 2.932, 17.042], [2.004, 8.928, 17.029], [2.023, 2.892, 17.044], [0.025, 10.856, 17.271], [0.026, 4.834, 17.139], [4.007, 10.839, 17.228], [4.001, 4.817, 17.147], [0.008, 1.139, 17.691], [0.025, 7.125, 17.521], [4.015, 1.113, 17.548], [4.01, 7.122, 17.468], [6.003, 11.737, 19.062], [6.019, 5.734, 18.942], [2.022, 11.744, 19.034], [2.008, 5.741, 18.946], [0.016, 9.297, 19.018], [0.013, 3.324, 18.976], [4.016, 9.298, 18.997], [4.02, 3.272, 18.985], [0.022, 1.115, 20.484], [0.014, 7.12, 20.381], [4.003, 1.123, 20.474], [4.011, 7.12, 20.337], [0.016, 10.825, 20.845], [0.016, 4.834, 20.769], [3.995, 10.828, 20.833], [4.001, 4.843, 20.731], [6.028, 2.916, 21.008], [6.007, 8.895, 20.959], [1.998, 2.926, 20.964], [2.014, 8.89, 20.947]]}, "structure_relaxed_in_r2scan": {"lattice_angstrom": [[8.005, 0.0, 0.0], [0.0, 12.007, 0.0], [-3.923, -4.203, 37.832]], "species": ["Sc", "Sc", "Sc", "Sc", "Si", "Si", "Si", "Si", "Si", "Si", "Si", "Si", "Be", "Si", "Sc", "Sc", "Sc", "Te", "Te", "Sc", "Te", "Te", "Te", "Te", "Be", "Be", "Be", "Be", "Te", "Te", "Te", "Te", "Te", "Te", "Be", "Be", "Be", "Be", "Be", "Be", "Te", "Te", "Te", "Te", "Te", "Te", "Be", "Be", "Be", "Be", "Be", "Be", "Te", "Te", "Te", "Te", "Te", "Te", "Be", "Be", "Be", "Be", "Be", "Be", "Te", "Te", "Te", "Te", "Te", "Te", "Be", "Be", "Be", "Be", "Be", "Be", "Te", "Te", "Te", "Te", "Te", "Te", "Be", "Be", "Be", "Be", "Be", "Be", "Te", "Te", "Te", "Te", "Te", "Te", "Be", "Be", "Be", "Be", "Be", "Be", "Te", "Te", "Te", "Te", "Te", "Te", "Be", "Be", "Be", "Be", "Be", "Be", "Te", "Te", "Te", "Te", "Te", "Te", "Si", "Sc", "Sc", "Sc", "Sc", "Sc", "Si", "Si", "Si", "Si", "Si", "Si", "Si", "Si", "Si", "Sc", "Sc", "Sc", "Sc", "Sc", "Sc", "Sc", "Sc", "Si", "Si", "Si", "Si", "Si", "Si", "Si", "Si", "Sc", "Sc", "Sc", "Sc", "Si", "Si", "Si", "Si", "Si", "Si", "Si", "Si", "Si", "Si", "Si", "Si", "Sc", "Sc", "Sc", "Sc"], "cartesian_positions_angstrom": [[1.971, 10.165, -15.425], [5.927, 4.171, -15.389], [5.901, 10.094, -15.386], [1.92, 4.112, -15.33], [7.958, 6.019, -15.053], [3.957, 11.968, -15.094], [7.925, 11.936, -15.141], [3.933, 5.961, -15.026], [0.028, 8.31, -14.918], [3.839, 8.265, -14.856], [7.91, 2.252, -14.781], [3.967, 2.282, -14.811], [7.984, 10.251, -13.462], [7.977, 4.398, -13.296], [5.944, 7.265, -13.348], [1.929, 0.9, -13.353], [5.973, 0.763, -13.326], [2.065, 10.259, -12.413], [5.911, 10.06, -12.317], [5.999, 4.058, -11.444], [4.083, 6.171, -11.343], [4.043, 1.917, -11.32], [7.966, 6.373, -11.289], [7.929, 1.824, -11.271], [2.054, 6.132, -9.81], [2.003, 1.926, -9.694], [5.967, 6.227, -9.739], [5.952, 1.777, -9.663], [2.006, 4.043, -8.55], [2.016, 8.109, -8.542], [2.001, 11.92, -8.523], [6.014, 4.005, -8.478], [6.021, 8.136, -8.44], [5.999, 11.855, -8.427], [0.04, 7.999, -7.11], [3.987, 8.002, -7.111], [0.022, 0.002, -7.094], [3.975, 0.002, -7.091], [3.952, 4.008, -7.035], [0.057, 4.006, -7.033], [3.999, 2.002, -5.657], [4.002, 6.011, -5.658], [3.991, 10.003, -5.647], [0.006, 2.0, -5.657], [0.006, 6.009, -5.656], [0.015, 10.002, -5.647], [6.004, 10.006, -4.245], [6.004, 2.001, -4.245], [6.004, 6.004, -4.245], [2.001, 10.006, -4.245], [2.001, 2.001, -4.245], [2.001, 6.004, -4.245], [6.004, 12.007, -2.83], [6.004, 4.002, -2.83], [6.004, 8.005, -2.83], [2.001, 12.007, -2.83], [2.001, 4.002, -2.83], [2.001, 8.005, -2.83], [0.0, 8.005, -1.415], [0.0, 0.0, -1.415], [0.0, 4.002, -1.415], [4.002, 8.005, -1.415], [4.002, 0.0, -1.415], [4.002, 4.002, -1.415], [0.0, 10.006, 0.0], [0.0, 2.001, 0.0], [0.0, 6.004, 0.0], [4.002, 10.006, 0.0], [4.002, 2.001, 0.0], [4.002, 6.004, 0.0], [2.001, 6.004, 1.415], [2.001, 10.006, 1.415], [2.001, 2.001, 1.415], [6.004, 6.004, 1.415], [6.004, 10.006, 1.415], [6.004, 2.001, 1.415], [2.001, 8.005, 2.83], [2.001, 12.007, 2.83], [2.001, 4.002, 2.83], [6.004, 8.005, 2.83], [6.004, 12.007, 2.83], [6.004, 4.002, 2.83], [4.002, 4.002, 4.245], [4.002, 8.005, 4.245], [4.002, 0.0, 4.245], [8.005, 4.002, 4.245], [8.005, 8.005, 4.245], [8.005, 0.0, 4.245], [4.002, 6.004, 5.646], [3.997, 10.014, 5.677], [4.0, 1.987, 5.678], [-0.002, 6.0, 5.645], [-0.004, 10.014, 5.678], [8.0, 1.986, 5.679], [2.0, 6.002, 7.033], [6.002, 5.998, 7.036], [5.995, 10.008, 7.087], [1.998, 1.977, 7.086], [1.997, 10.008, 7.09], [5.998, 1.984, 7.091], [2.004, 4.004, 8.45], [6.008, 7.985, 8.458], [1.985, 7.983, 8.469], [6.013, 4.008, 8.461], [5.992, 11.994, 8.566], [1.973, 11.992, 8.572], [4.011, 7.86, 9.807], [4.012, 4.087, 9.814], [0.009, 4.093, 9.849], [7.983, 7.957, 9.888], [3.979, 11.981, 9.958], [7.978, 0.001, 10.023], [7.999, 2.134, 11.321], [3.963, 2.1, 11.366], [3.936, 9.815, 11.341], [3.87, 5.968, 11.322], [0.134, 6.01, 11.335], [7.957, 9.895, 11.393], [6.008, 5.805, 12.758], [4.521, 11.943, 13.096], [6.053, 8.703, 13.456], [1.94, 9.198, 13.517], [6.094, 2.857, 13.53], [1.912, 2.518, 13.54], [7.916, 0.152, 13.721], [0.07, 4.166, 14.856], [3.962, 4.038, 14.93], [4.053, 10.158, 15.01], [7.966, 10.081, 15.127], [3.964, 7.789, 15.057], [4.04, 1.657, 15.117], [0.046, 7.711, 15.08], [8.002, 1.837, 15.381], [5.994, 5.946, 15.493], [1.972, 11.946, 15.693], [2.035, 5.95, 15.566], [6.068, 11.978, 15.774], [6.038, 8.922, 16.982], [6.012, 2.953, 17.004], [1.994, 8.953, 16.988], [2.023, 2.908, 17.01], [0.004, 10.869, 17.32], [0.026, 4.831, 17.113], [4.036, 10.843, 17.25], [4.004, 4.824, 17.147], [0.006, 1.154, 17.739], [0.028, 7.12, 17.475], [4.03, 1.125, 17.562], [4.006, 7.135, 17.452], [5.998, 11.72, 19.079], [6.033, 5.703, 18.931], [2.039, 11.71, 19.031], [2.0, 5.71, 18.949], [0.01, 9.263, 19.014], [0.017, 3.359, 18.972], [4.019, 9.308, 19.008], [4.017, 3.291, 18.983], [0.029, 1.126, 20.459], [0.016, 7.129, 20.39], [3.999, 1.125, 20.463], [4.018, 7.128, 20.34], [0.017, 10.836, 20.807], [0.022, 4.844, 20.776], [4.009, 10.835, 20.844], [4.004, 4.858, 20.728], [6.03, 2.934, 21.016], [6.017, 8.92, 21.002], [2.001, 2.941, 20.942], [2.014, 8.914, 20.981]]}}], "notes_on_the_results": {"notes": ["in cell 1 the two interfaces together are rich in the semiconductor's anions, as the search could choose among a face's endings and add atoms; a real contact with fewer to draw on could have another barrier", "at hole barriers under 0.00 eV the Fermi level is inside r²SCAN's own valence band, whose holes may hold the barrier up", "in its cell the two crystals have mixed, so the interface isn't abrupt: the barrier there is that of the mixed layer found, and not of the contact's own crystal and face, and the interface energy includes the heat of that reaction, as far as this thin cell and short search let it go", "the search could add or remove atoms at the chemical potentials given, as if from a reservoir, and the interface energy includes what that gained; had the two crystals been their only source, with pure elements left over, the same cells would give 0.84 J/m², or less if those elements reacted in turn"]}, "run_times": ["structure search with the learned potential PET-MAD (169 atoms): 1,084 s on 16 vCPUs (AMD EPYC).", "r²SCAN relaxation in our DFT code (169 atoms): 151 s on 16 vCPUs (AMD EPYC).", "r²SCAN single point in our DFT code (169 atoms): 795 s on 16 vCPUs (AMD EPYC)."]}